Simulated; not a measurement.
{"formula": "Li2S", "space_group": "Pnma", "property": "relaxed structure and formation energy", "method": {"name": "r²SCAN", "program": "dft", "known_error": "On compounds other than oxides and halides in our tests, it missed measured formation enthalpies by 0.06 eV per atom and volumes by 1.6% on average. Its competing phases and elements may have used any of our builds. Put on one zero, their energies agreed within 0.13 meV per atom in nine of ten, but about one magnetic run in fifty ended in another state."}, "notes": ["A learned potential took the relaxation's first steps, and DFT finished it. No distortion of lower symmetry was looked for, except any that an order of spins or orbitals brings, so the crystal may be unstable against one.", "The hull is built from a list of measured and predicted phases of these elements, in the same method. Most of those were relaxed by a learned potential and then loosely by DFT, which in a few left the potential's cell as it was.", "A label such as Li1 counts that element's sites, in the structure's order.", "The formation energy is relative to bcc Li and orthorhombic S₈.", "A real form can lie above another if it is made at high pressure or temperature. DFT can also misrank two forms, as r²SCAN puts rutile above anatase, and hcp Co above bcc.", "The gap in r²SCAN is typically 20 to 30% too narrow, by our tests."], "values": {"formation_energy_eV_per_atom": -1.45, "energy_above_hull_meV_per_atom": 60, "cohesive_energy_eV_per_atom": 3.49, "band_gap_eV": 4.54, "gap_is_direct": false, "least_direct_gap_eV": 4.77, "density_g_per_cm3": 1.77, "volume_Å3_per_atom": 14.4, "magnetic_order": "none", "dimensions_of_bonding": 3, "is_polar": false, "nearest_neighbours_Å": {"Li–S": 2.4}, "neighbours": {"Li1": "5 S (1 at 2.47, 2 at 2.60 and 2 at 2.88 Å) and 5 Li (2 at 2.87, 2 at 2.93 and 1 at 2.94 Å)", "Li2": "4 S (2 at 2.40, 1 at 2.41 and 1 at 2.44 Å) [LiS₄ tetrahedron, angles 101 to 116°]", "S": "9 Li at 2.40 to 2.88 Å"}, "shortest_distances_of_other_pairs_Å": {"Li–Li": 2.8}, "lowest_mixture_of_other_formulas": [{"formula": "Li2S2", "space_group": "P4_2/mnm", "share_of_atoms": 0.667, "formation_energy_eV_per_atom": -1.083, "structure_is_from": "OQMD"}, {"formula": "Li", "share_of_atoms": 0.333}], "energy_above_that_mixture_meV_per_atom": -729}, "measured": ["Measured on Li2S (Fm-3m): cohesive energy 3.59 eV per atom (heats of formation).", "Measured on Li2S (antifluorite, Fm-3m): cohesive energy 250.8 kcal/mol, or 3.625 eV per atom.", "Measured on Li2S (Fm-3m): density 1.66 g/cm³.", "Measured on Li2S (Fm-3m): density 1.66 g/cm³ (given as specific gravity).", "Measured on Li2S (Fm-3m): formation enthalpy -441.4 kJ/mol (298 K).", "Measured on Li2S (Fm-3m): formation enthalpy -441.4 kJ/mol, or -1.525 eV/atom (298.15 K).", "Measured on Li2S (Fm-3m): volume 15.62 Å³/atom (diffraction)."], "structure": {"cell": {"a": 6.292, "b": 3.802, "c": 7.223}, "sites": [["Li", "4c", 0.0205, 0.25, 0.1647], ["Li", "4c", 0.1409, 0.25, 0.5724], ["S", "4c", 0.255, 0.25, 0.8907]], "relaxed_in": "r²SCAN", "before_relaxation": {"source": "a calculated one from the Materials Project", "space_group": "Pnma", "cell": {"a": 6.266, "b": 3.791, "c": 7.194}, "sites": [["Li", "4c", 0.021, 0.25, 0.1664], ["Li", "4c", 0.1419, 0.25, 0.5715], ["S", "4c", 0.2555, 0.25, 0.8904]]}}, "notes_on_the_results": {"notes": ["Through its 5 S, Li1 shares edges with 12 Li, and corners with 16 Li (Li–S–Li 120 to 148°). Through its 4 S, Li2 shares edges with 8 Li, and corners with 16 Li (Li–S–Li 105 to 148°).", "The crystal lies 60 meV per atom above another structure of this formula, a measured one (COD 1539542) in space group Fm-3m. That structure has a formation energy of −1.511 eV per atom and 15.3 Å³ per atom, and is listed with 3 atoms in its primitive cell. On its own mesh of k-points, that structure's gap is 4.0 eV in r²SCAN.", "The relaxed crystal is itself among the listed phases, one from the Materials Project, and the Materials Project or the COD lists a sample in its space group.", "No moments survive from a start with parallel spins.", "The band gap is indirect, from Γ to a point near k = (0, 0.33, 0). The least direct gap lies at a point near k = (0, 0.28, 0). Here k is in the reciprocal axes of the conventional cell."]}, "run_times": {"relaxation_and_ground_state": ["r²SCAN single point, 2 runs (12 atoms): 7 s (224 k-points) and 8 s (54 k-points, spin-polarised) on 4 vCPUs (AMD EPYC).", "r²SCAN relaxation (12 atoms, 54 k-points, 4 steps): 7 s on 4 vCPUs (AMD EPYC).", "r²SCAN single point with band energies, 3 runs (12 atoms, 54 k-points): from 5 s (bands at 18 k-points) to 8 s (bands at 88 k-points) on 4 vCPUs (AMD EPYC), summing to 18 s.", "Together these used 2.7 vCPU-minutes."]}}